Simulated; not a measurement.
{"formula": "LiN2HO6", "space_group": "C2/c", "property": "relaxed structure and formation energy", "method": {"name": "r²SCAN", "program": "dft", "known_error": "On oxides and halides in our tests, it missed measured formation enthalpies by 0.07 eV per atom and volumes by 1% on average. Its competing phases and elements may have used any of our builds. Put on one zero, their energies agreed within 0.13 meV per atom in nine of ten, but about one magnetic run in fifty ended in another state."}, "notes": ["DFT took every step of the relaxation. No distortion of lower symmetry was looked for, except any that an order of spins or orbitals brings, so the crystal may be unstable against one.", "The hull is built from a list of measured and predicted phases of these elements, in the same method. Most of those were relaxed by a learned potential and then loosely by DFT, which in a few left the potential's cell as it was.", "A label such as O1 counts that element's sites, in the structure's order.", "The formation energy is relative to bcc Li, N₂ molecules, H₂ molecules and O₂ molecules.", "Our list of phases has no other structure of this formula, so none was compared.", "The gap in r²SCAN is typically 20 to 30% too narrow, by our tests."], "caution": "Some of these results are doubtful; see the notes after them.", "values": {"formation_energy_eV_per_atom": -0.686, "energy_above_hull_meV_per_atom": 56, "cohesive_energy_eV_per_atom": 3.74, "band_gap_eV": 3.67, "gap_is_direct": true, "least_direct_gap_eV": 3.67, "density_g_per_cm3": 2.01, "volume_Å3_per_atom": 10.89, "magnetic_order": "none", "dimensions_of_bonding": 3, "is_polar": false, "nearest_neighbours_Å": {"H–O": 1.21, "N–O": 1.22, "Li–O": 2.07}, "neighbours": {"Li": "6 O (2 at 2.07, 2 at 2.10 and 2 at 2.30 Å) [LiO₆ octahedron, uneven bonds, angles 81 to 100°]", "N": "3 O (1 at 1.22, 1 at 1.23 and 1 at 1.32 Å)", "H": "2 O at 1.21 Å (168° apart)", "O1": "1 H at 1.21 Å, 1 N at 1.32 Å and 1 Li at 2.30 Å", "O2": "1 N at 1.22 Å and 1 Li at 2.07 Å", "O3": "1 N at 1.23 Å and 1 Li at 2.10 Å"}, "lowest_mixture_of_other_formulas": [{"formula": "HNO3", "space_group": "P2_1/c", "share_of_atoms": 0.5, "formation_energy_eV_per_atom": -0.456, "structure_is_from": "the Materials Project"}, {"formula": "LiNO3", "space_group": "R-3c", "share_of_atoms": 0.5, "formation_energy_eV_per_atom": -1.028, "structure_is_from": "the Materials Project"}], "energy_above_that_mixture_meV_per_atom": 56, "lower_form_from_a_second_start": {"space_group": "C2/c", "cell": {"a": 8.483, "b": 7.444, "c": 7.3, "beta": 104.27}, "sites": [["Li", "4e", 0, 0.1851, 0.25], ["N", "8f", 0.2268, 0.121, 0.8351], ["H", "4e", 0, 0.7686, 0.25], ["O", "8f", 0.1375, 0.243, 0.7334], ["O", "8f", 0.1249, 0.3635, 0.136], ["O", "8f", 0.1612, 0.003, 0.4014]]}}, "structure": {"cell": {"a": 8.861, "b": 8.869, "c": 5.98, "beta": 112.05}, "sites": [["Li", "4e", 0, 0.196, 0.25], ["N", "8f", 0.22, 0.0941, 0.7655], ["H", "4e", 0, 0.8205, 0.25], ["O", "8f", 0.1028, 0.1933, 0.6643], ["O", "8f", 0.1403, 0.3666, 0.1903], ["O", "8f", 0.1822, 0.0326, 0.3079]], "relaxed_in": "r²SCAN", "before_relaxation": {"source": "a calculated one from the Alexandria database", "space_group": "C2/c", "cell": {"a": 8.97, "b": 9.023, "c": 6.191, "beta": 113.73}, "sites": [["Li", "4e", 0, 0.1985, 0.25], ["N", "8f", 0.2217, 0.0897, 0.7674], ["H", "4e", 0, 0.8265, 0.25], ["O", "8f", 0.1022, 0.1885, 0.6684], ["O", "8f", 0.1379, 0.3711, 0.1919], ["O", "8f", 0.1856, 0.0364, 0.3109]]}}, "notes_on_the_results": {"notes": ["Through its 6 O, Li shares corners with 6 N. Through its 3 O, N shares corners with 3 Li.", "Started from a learned potential's guess instead, DFT relaxes the crystal into another form, with space group C2/c and 11.17 Å³ per atom, which is 7 meV per atom lower, and which the energy above the hull doesn't count.", "Neighbours in that form: Li has 4 O (2 at 2.00 and 2 at 2.05 Å) [LiO₄ tetrahedron, angles 97 to 124°]. N has 3 O (1 at 1.23, 1 at 1.24 and 1 at 1.29 Å). H has 2 O at 1.20 Å (172° apart). O1 has 1 H at 1.20 Å and 1 N at 1.29 Å. O2 has 1 N at 1.23 Å and 1 Li at 2.00 Å. O3 has 1 N at 1.24 Å and 1 Li at 2.05 Å.", "In that form the strongest bonds, judged by their lengths, form layers, and the shortest contact between those is H–O at 2.92 Å. Between atoms other than H it is N–N at 3.03 Å.", "The other values and the later notes are of the crystal, and not of that form.", "No moments survive from a start with parallel spins.", "The band gap is direct, at the zone-boundary point k = (0, 1, 0). Here k is in the reciprocal axes of the conventional cell."]}, "run_times": {"relaxation_and_ground_state": ["The learned potential PET-MAD, first guess at the structure, which DFT may not use (20 atoms): 26 s on 4 vCPUs (Intel Xeon).", "r²SCAN single point, 2 runs (20 atoms, 45 k-points, spin-polarised): 21 to 22 s each on 4 vCPUs (Intel Xeon).", "r²SCAN single point (20 atoms, 175 k-points): 9 s on 16 vCPUs (Intel Xeon).", "r²SCAN relaxation, 4 runs (20 atoms): from 5 s (45 k-points, 6 steps) to 14 s (192 k-points, 2 steps) on 16 vCPUs (Intel Xeon), summing to 40 s.", "r²SCAN single point with band energies (20 atoms, 45 k-points, bands at 107 k-points): 17 s on 16 vCPUs (Intel Xeon).", "r²SCAN single point with band energies, 2 runs (20 atoms, 45 k-points): 13 s (bands at 25 k-points) and 14 s (bands at 29 k-points) on 4 vCPUs (Intel Xeon).", "Together these used 24 vCPU-minutes."]}}